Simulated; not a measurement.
{"formula": "Ba2ThUS6", "space_group": "P2_1/c", "property": "Bader charges", "method": {"name": "r²SCAN+rVV10, with Bader's analysis of the density", "program": "our DFT code", "known_error": "In our tests on over 100 crystals, our DFT code's and VASP's mean charges of an element differed by 0.01 e in the median, and by about 0.3 e at most, in perchlorates, where our DFT code's match a calculation with all the electrons."}, "notes": ["A Bader charge is not an oxidation state: in a salt it's usually smaller, and in an alloy it also counts how the atoms share the space.", "Our own script averages the atoms' charges, and gives any maximum of the density on a bond between two like atoms of a non-metal or metalloid to those atoms.", "The values leave out spin–orbit coupling.", "The remaining notes are on the crystal's structure and ground state.", "A partly filled 5f shell has several states in r²SCAN, and a calculation can end in one that is up to 0.1 eV per atom above the lowest, with another gap and another ranking of the magnetic orders.", "The ground state's moments on uranium are the spins alone, without the orbital moments that spin–orbit coupling brings. The real moments on uranium, and their order, may be quite different, or they may vanish.", "r²SCAN puts the filled 5f levels of uranium too high and the empty ones too low, so the real gap may be much wider than r²SCAN's.", "With spin–orbit coupling a gap in r²SCAN+rVV10 is usually too narrow, so it needn't be nearer the real one than the gap without.", "r²SCAN+rVV10 can choose the wrong magnetic order, or give one to a crystal that really has none."], "caution": "The crystal's structure or ground state is in some doubt; see the notes after the results.", "structure": {"cell": {"a": 7.252, "b": 7.61, "c": 12.705, "beta": 124.62}, "sites": [["Ba", "4e", 0.2706, 0.067, 0.7505], ["Th", "2a", 0, 0, 0], ["U", "2d", 0.5, 0, 0.5], ["S", "4e", 0.155, 0.0289, 0.2534], ["S", "4e", 0.2526, 0.698, 0.0517], ["S", "4e", 0.3576, 0.2023, 0.0509]], "relaxed_in": "r²SCAN+rVV10", "starting_structure": "a calculated one from the Alexandria database"}, "values": {"mean_charges_e": {"Ba": 1.53, "Th": 2.36, "U": 2.14, "S": -1.26}, "mean_basin_volumes_Å3": {"Ba": 27.6, "Th": 20.6, "U": 19.5, "S": 32.2}}, "ground_state": {"method": "r²SCAN+rVV10", "program": "our DFT code", "energy_above_hull_meV_per_atom": 37, "magnetic_order": "ferromagnetic", "kind_of_order_is_decided_in_this_method": false}, "notes_on_the_results": {"notes": ["The remaining notes are on the crystal's structure and ground state.", "The magnetic order is undecided, since the lowest states are too close to rank with confidence. The spins lie 7.3 Å or more apart and hardly couple, so they would be paramagnetic at all but the lowest temperatures.", "The gap depends on the order: in r²SCAN+rVV10 and on the same k-points, another state, with opposed spins and no net moment, has a gap that is 0.09 eV wider."]}, "run_times": {"this_property": ["Our DFT code, r²SCAN+rVV10 single point with Bader charges (20 atoms, 80 k-points, spin-polarised): 3.5 min on 16 vCPUs (AMD EPYC)."]}}